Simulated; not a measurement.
{"formula": "Li2BiNpTe4", "space_group": "P2/m", "property": "orbital make-up of the electronic states", "method": {"name": "r²SCAN+rVV10, with Löwdin's projections of the states", "program": "our DFT code", "known_error": "In our tests on 61 crystals, our DFT code and VASP agreed within 0.05 eV on a centre and 1 point on a share nine times in ten, but another choice of orbitals often changes a share by 10 to 60% of itself, and typically moves a centre by 0.1 eV, or by 0.3 for an early metal's d and 0.7 for a metal's p."}, "notes": ["Our DFT code projects the states on free atoms' orbitals, made orthogonal by Löwdin's method, and our own script averages over energy, so counts and shares are approximate.", "A shell's centre is the mean energy of the middle 80% of its filled states, over all its element's atoms, and its marks are the means around their 10% and 90% points. Its count includes its share of the bonds, so a formally empty shell has one too.", "In reality the 5f states of Np are much changed by spin–orbit coupling and by correlation, which are left out, so their figures are only a rough guide.", "The shares of the highest filled and the lowest empty state are means over any states that are degenerate with them. Those within 0.3 eV can differ, since a flatter band nearby can outweigh that state.", "The rest of the states lies in shells that aren't named, such as most elements' outer s, or in no orbital, as between the atoms. Most metals' empty p shells aren't projected on, so their neighbours' counts and shares take in part of that weight.", "The d shell of Np is wide enough to take in part of the neighbours' states, so its weight in the filled states can be too high.", "These states are calculated without spin–orbit coupling, which would split Bi 6p and Te 5p, and could mix or swap the make-up of the band edges.", "The remaining notes are on the crystal's structure and ground state.", "A partly filled 5f shell has several states in r²SCAN, and a calculation can end in one that is up to 0.1 eV per atom above the lowest, with another gap and another ranking of the magnetic orders.", "The ground state's moments on neptunium are the spins alone, without the orbital moments that spin–orbit coupling brings. The real moments on neptunium, and their order, may be quite different, or they may vanish.", "The ground state's band edges weren't searched for again with spin–orbit coupling, so its gap with that may be too wide. The ground state's two gaps alone don't show whether spin–orbit coupling has inverted the bands.", "With moments on an open 5f shell, the gap in r²SCAN+rVV10 was typically one to two thirds of HSE06's in our tests, both without spin–orbit coupling, which may narrow them.", "With spin–orbit coupling a gap in r²SCAN+rVV10 is usually too narrow, unless the bands are inverted, so it needn't be nearer the real one than the gap without.", "r²SCAN+rVV10 can choose the wrong magnetic order, or give one to a crystal that really has none."], "structure": {"cell": {"a": 7.518, "b": 4.405, "c": 7.616, "beta": 109.85}, "sites": [["Li", "1a", 0, 0, 0], ["Li", "1f", 0, 0.5, 0.5], ["Bi", "1e", 0.5, 0.5, 0], ["Np", "1g", 0.5, 0, 0.5], ["Te", "2m", 0.2371, 0, 0.7476], ["Te", "2n", 0.237, 0.5, 0.2443]], "relaxed_in": "r²SCAN+rVV10", "starting_structure": "a calculated one from the Alexandria database"}, "values": {"filled_shells": {"Bi 6s": {"electrons_per_atom": 2.0, "centre_eV": -10.91, "lower_mark_eV": -12.8, "upper_mark_eV": -4.4}, "Bi 6p": {"electrons_per_atom": 2.5, "centre_eV": null, "lower_mark_eV": null, "upper_mark_eV": -2.1}, "Np 6d": {"electrons_per_atom": 2.0, "centre_eV": null, "lower_mark_eV": null, "upper_mark_eV": -1.3}, "Np 5f": {"electrons_per_atom": 4.2, "centre_eV": -0.53, "lower_mark_eV": -1.5, "upper_mark_eV": -0.2}, "Te 5s": {"electrons_per_atom": 1.8, "centre_eV": -10.67, "lower_mark_eV": -11.6, "upper_mark_eV": -8.7}, "Te 5p": {"electrons_per_atom": 4.6, "centre_eV": -2.25, "lower_mark_eV": -4.0, "upper_mark_eV": -1.0}}, "shares_within_0.3_eV_of_the_valence_band_top_percent": {"Np 5f": 70, "Te 5p": 27, "Np 6d": 1, "Bi 6p": 1, "the rest": 1}, "shares_within_0.3_eV_of_the_conduction_band_bottom_percent": {"Bi 6p": 44, "Np 5f": 19, "Te 5p": 15, "Te 5s": 6, "Np 6d": 2, "the rest": 15}, "shares_of_the_highest_filled_state_percent": {"Np 5f": 57, "Te 5p": 40, "Bi 6p": 1, "Np 6d": 1, "the rest": 1}, "shares_of_the_lowest_empty_state_percent": {"Bi 6p": 48, "Np 5f": 18, "Te 5s": 10, "Te 5p": 8, "the rest": 16}}, "ground_state": {"method": "r²SCAN+rVV10", "program": "our DFT code", "energy_above_hull_meV_per_atom": 11, "magnetic_order": "antiferromagnetic"}, "notes_on_the_results": {"notes": ["Part of Bi 6p lies far down, among the s bands, which pull its lower mark down to −9.1 eV, and can pull its centre too, which comes out at −3.95 eV, so neither is given as a value.", "Part of Np 6d lies far down, among the s bands, which pull its lower mark down to −10.7 eV, and can pull its centre too, which comes out at −3.41 eV, so neither is given as a value.", "Energies are from the valence-band top, and states are counted down to −12 eV, or −17 for Bi 6s, Bi 6p, Np 6d, Te 5s and Te 5p. A shell may have gaps between its marks, so its centre is a mean and needn't be a level. Weight in a distant band can pull a mark far out, and the centre too."]}, "run_times": {"this_property": ["Our DFT code, r²SCAN+rVV10 single point with density of states (32 atoms, 36 k-points, 200-point k-mesh for the density of states, spin-polarised): 8.6 min on 16 vCPUs (Intel Xeon)."]}}